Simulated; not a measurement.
{"formula": "NaSrPu2Te4", "space_group": "P2/m", "property": "relaxed structure and formation energy", "method": {"name": "r²SCAN+rVV10", "program": "dft", "known_error": "On compounds of Pa to Cm in our tests, with or without rVV10, it missed over 50 measured formation enthalpies by 0.07 to 0.08 eV per atom and 147 volumes by 2.2% on average."}, "notes": ["A learned potential took the relaxation's first steps, and DFT finished it. No distortion of lower symmetry was looked for, except any that an order of spins or orbitals brings, so the crystal may be unstable against one.", "The values with spin–orbit coupling rest on a further run, with no atom moved and the spins started along c. All the others leave it out. With Pa to Cm we haven't tested the coupling's effect on the formation energy against measurement, and it can differ much between functionals and between programs.", "The hull is built from a list of measured and predicted phases of these elements, in the same method. Most of those were relaxed by a learned potential and then loosely by DFT, which in a few left the potential's cell as it was.", "In our tests the cohesive energies of Th to Cm missed by up to 1 eV per atom.", "The density takes Pu's mass number as 244.", "The states at the Fermi level are averaged over about 0.1 eV.", "A label such as Pu1 counts that element's sites, in the structure's order.", "Our list of phases has no other structure of this formula, so none was compared.", "A partly filled 5f shell has several states in r²SCAN, and a calculation can end in one that is up to 0.1 eV per atom above the lowest, with another gap and another ranking of the magnetic orders. In our tests, r²SCAN's volumes for metals with moments on plutonium ran from 6% too small to 10% too large.", "The moments on plutonium are the spins alone, without the orbital moment, which opposes the spin and is usually as large or larger. The real moments on plutonium, and their order, may be quite different, and in many such metals they vanish. With five 5f electrons plutonium's real moment is about 1 μB at most, and with six it is zero, so a larger spin here doesn't mean a larger real moment.", "Plutonium has no stable isotope, so this crystal is radioactive.", "DFT can miss strong correlation in the 5f bands of plutonium, so the real states at the Fermi level may be quite different.", "r²SCAN+rVV10 can give a metal moments that are too large, or that the real one lacks, and can choose the wrong order."], "values": {"formation_energy_eV_per_atom": -1.556, "energy_above_hull_meV_per_atom": 9, "cohesive_energy_eV_per_atom": 4.12, "band_gap_eV": 0.0, "states_at_fermi_level_per_eV_per_atom": 0.81, "unenhanced_sommerfeld_coefficient_mJ_per_K2_per_mol_of_atoms": 1.91, "density_g_per_cm3": 6.79, "volume_Å3_per_atom": 33.89, "magnetic_order": "ferromagnetic", "kind_of_order_is_decided_in_this_method": true, "net_moment_μB_per_formula_unit": 11.0, "formation_energy_with_spin_orbit_eV_per_atom": -1.516, "band_gap_with_spin_orbit_eV": 0.0, "states_at_fermi_level_with_spin_orbit_per_eV_per_atom": 0.68, "dimensions_of_bonding": 3, "is_polar": false, "nearest_neighbours_Å": {"Pu–Te": 3.18, "Na–Te": 3.26, "Sr–Te": 3.29}, "neighbours": {"Na": "6 Te (2 at 3.26 and 4 at 3.28 Å) [NaTe₆ octahedron]", "Sr": "6 Te at 3.29 Å [SrTe₆ octahedron]", "Pu1": "6 Te (2 at 3.18 and 4 at 3.19 Å) [PuTe₆ octahedron]", "Pu2": "6 Te (4 at 3.19 and 2 at 3.21 Å) [PuTe₆ octahedron]", "Te1": "3 Pu (2 at 3.19 and 1 at 3.21 Å), 1 Na at 3.26 Å and 2 Sr at 3.29 Å", "Te2": "3 Pu (1 at 3.18 and 2 at 3.19 Å), 2 Na at 3.28 Å and 1 Sr at 3.29 Å"}, "lowest_mixture_of_other_formulas": [{"formula": "NaPu2Te3", "space_group": "Immm", "share_of_atoms": 0.75, "formation_energy_eV_per_atom": -1.407, "structure_is_from": "Alexandria"}, {"formula": "SrTe", "space_group": "Fm-3m", "share_of_atoms": 0.25, "formation_energy_eV_per_atom": -2.04, "structure_is_from": "the Materials Project"}], "energy_above_that_mixture_meV_per_atom": 9}, "structure": {"cell": {"a": 7.871, "b": 4.57, "c": 7.984, "beta": 109.27}, "sites": [["Na", "1a", 0, 0, 0], ["Sr", "1e", 0.5, 0.5, 0], ["Pu", "1f", 0, 0.5, 0.5], ["Pu", "1g", 0.5, 0, 0.5], ["Te", "2m", 0.244, 0, 0.74], ["Te", "2n", 0.2527, 0.5, 0.261]], "relaxed_in": "r²SCAN+rVV10", "before_relaxation": {"source": "a calculated one from the Alexandria database", "space_group": "P2/m", "cell": {"a": 7.848, "b": 4.549, "c": 8.015, "beta": 109.05}, "sites": [["Na", "1a", 0, 0, 0], ["Sr", "1e", 0.5, 0.5, 0], ["Pu", "1f", 0, 0.5, 0.5], ["Pu", "1g", 0.5, 0, 0.5], ["Te", "2m", 0.2427, 0, 0.7356], ["Te", "2n", 0.2538, 0.5, 0.2658]]}}, "notes_on_the_results": {"notes": ["Through its 6 Te, Na shares edges with 2 Na, 4 Sr and 6 Pu, and corners with 6 Pu. Through its 6 Te, Sr shares edges with 4 Na, 2 Sr and 6 Pu, and corners with 6 Pu. Through its 6 Te, Pu1 shares edges with 4 Na, 2 Sr and 6 Pu, and corners with 6 Sr. Through its 6 Te, Pu2 shares edges with 2 Na, 4 Sr and 6 Pu, and corners with 6 Na.", "The formation energy is relative to bcc Na, fcc Sr (ferromagnetic in r²SCAN+rVV10, unlike the real metal; the moments lower that metal by about 8 meV per Sr atom), distorted δ-Pu (not its usual form, antiferromagnetic in r²SCAN+rVV10, unlike the real metal) and trigonal Te."]}, "run_times": {"relaxation_and_ground_state": ["The learned potential PET-OMat, first guess at the structure, which DFT may not use (8 atoms): 10 s on 4 vCPUs (AMD EPYC).", "r²SCAN+rVV10 single point (8 atoms, 32 k-points, spin-polarised): 66 s on 4 vCPUs (AMD EPYC).", "r²SCAN+rVV10 single point, 12 runs (spin-polarised): from 20 s (8 atoms, 120 k-points, light settings) to 6.8 min (32 atoms, 32 k-points, light settings) on 16 vCPUs (AMD EPYC), summing to 26 min.", "r²SCAN+rVV10 single point, 3 runs (spin-polarised): from 8.5 min (16 atoms, 168 k-points) to 34 min (32 atoms, 32 k-points, light settings) on 32 vCPUs, summing to 58 min.", "r²SCAN+rVV10 relaxation, 4 runs (spin-polarised): from 2.1 min (8 atoms, 144 k-points, 5 steps) to 4.3 min (8 atoms, 336 k-points, 4 steps) on 16 vCPUs (AMD EPYC), summing to 14 min.", "r²SCAN+rVV10 single point, with its SCF unconverged, 3 runs (spin-polarised): from 4.8 min (16 atoms, 168 k-points) to 5.8 min (32 atoms, 32 k-points, light settings) on 16 vCPUs (AMD EPYC), summing to 16 min.", "r²SCAN+rVV10 single point with band energies, 2 runs (8 atoms, 336 k-points, spin-polarised): 83 s (bands at 11 k-points) and 1.7 min (bands at 252 k-points) on 16 vCPUs (AMD EPYC).", "r²SCAN+rVV10 single point with density of states (8 atoms, 80 k-points, 640-point k-mesh for the density of states, spin-polarised): 1.7 min on 16 vCPUs (AMD EPYC).", "r²SCAN+rVV10+SOC single point with density of states (8 atoms, 80 k-points, 640-point k-mesh for the density of states): 3.9 min on 16 vCPUs (AMD EPYC).", "Together these used 48 vCPU-hours."]}}